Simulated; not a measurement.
{"formula": "RhZnAl3", "space_group": "P2_1/c", "property": "electric field gradients and quadrupole couplings", "method": {"name": "r²SCAN", "program": "dft", "known_error": "In our tests on 74 crystals, 83 quadrupole couplings of various elements lay typically 10% from the measured ones, and within 25% four times in five, though small ones can be far off."}, "notes": ["The gradients are for atoms at rest. Vzz is the tensor's principal value of largest size. A coupling is the size of eQVzz/h, for the isotope's tabulated quadrupole moment Q (Stone, IAEA, INDC(NDS)-0833, 2021). A site's number counts its element's sites in the structure's order."], "caution": "Some of these results are doubtful; see the notes after them.", "structure": {"cell": {"a": 4.951, "b": 6.839, "c": 8.83, "beta": 90.74}, "sites": [["Rh", "4e", 0.2324, 0.1504, 0.1893], ["Zn", "4e", 0.4897, 0.6722, 0.5726], ["Al", "4e", 0.0163, 0.1747, 0.9242], ["Al", "4e", 0.2481, 0.653, 0.8516], ["Al", "4e", 0.2606, 0.5172, 0.1895]], "relaxed_in": "r²SCAN", "starting_structure": "a calculated one from the Alexandria database"}, "values": {"sites": {"Rh": {"Vzz_1e21_V_per_m2": -3.13, "asymmetry": 0.01}, "Zn": {"Vzz_1e21_V_per_m2": 2.61, "asymmetry": 0.89, "isotope": "67Zn", "quadrupole_coupling_size_MHz": 7.69, "highest_NQR_line_MHz": 2.07}, "Al1": {"Vzz_1e21_V_per_m2": 2.11, "asymmetry": 0.26, "Vzz_axis": "at 80° to its shortest bond (to Zn)", "isotope": "27Al", "quadrupole_coupling_size_MHz": 7.49, "highest_NQR_line_MHz": 2.22}, "Al2": {"Vzz_1e21_V_per_m2": -2.27, "asymmetry": 0.71, "Vzz_axis": "towards a neighbouring Rh", "isotope": "27Al", "quadrupole_coupling_size_MHz": 8.06, "highest_NQR_line_MHz": 2.24}, "Al3": {"Vzz_1e21_V_per_m2": -2.75, "asymmetry": 0.79, "Vzz_axis": "along b (towards a neighbouring Rh)", "isotope": "27Al", "quadrupole_coupling_size_MHz": 9.73, "highest_NQR_line_MHz": 2.67}}}, "ground_state": {"method": "r²SCAN", "program": "dft", "energy_above_hull_meV_per_atom": 63, "magnetic_order": "none"}, "notes_on_the_results": {"notes": ["By Löwdin's projections, Al1's p orbital along the axis of Vzz holds 0.69 electrons, and the two across it 0.88 each on average; Al2's p orbital along the axis of Vzz holds 0.87 electrons, and the two across it 0.75 each on average; Al3's p orbital along the axis of Vzz holds 0.87 electrons, and the two across it 0.75 each on average. These counts move charge from anions to cations, so they compare only between sites with like neighbours, and to about 0.03 electron. In our tests an imbalance of under 0.2 electron followed the gradient poorly.", "At Rh and Zn, a coarser mesh of k-points may change the gradient by up to a quarter, or by 0.04 × 10²¹ V/m² where it is small.", "Where the asymmetry is near 1, Vzz's sign and axis say little.", "The remaining notes are on the crystal's structure and ground state.", "The ground state's bands, in r²SCAN, touch or overlap only slightly, and that functional can close a real gap."]}, "run_times": {"this_property": ["r²SCAN single point with electric field gradients, 2 runs (20 atoms): 14 s (280 k-points) and 30 s (630 k-points) on 16 vCPUs (AMD EPYC).", "r²SCAN single point (20 atoms, 280 k-points): 19 s on 16 vCPUs (AMD EPYC).", "Together these used 17 vCPU-minutes."]}}